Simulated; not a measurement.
{"formula": "Sr6YAl(BO3)6", "space_group": "R-3", "property": "electric field gradients and quadrupole couplings", "method": {"name": "r²SCAN", "program": "dft", "known_error": "In our tests on 74 crystals, 83 quadrupole couplings of various elements lay typically 10% from the measured ones, and within 25% four times in five, though small ones can be far off."}, "notes": ["The gradients are for atoms at rest. Vzz is the tensor's principal value of largest size. A coupling is the size of eQVzz/h, for the isotope's tabulated quadrupole moment Q (Stone, IAEA, INDC(NDS)-0833, 2021). A site's number counts its element's sites in the structure's order.", "The remaining notes are on the crystal's structure and ground state.", "The gap in r²SCAN is typically 20 to 30% too narrow, by our tests."], "caution": "Some of these results are doubtful; see the notes after them.", "values": {"sites": {"Sr": {"Vzz_1e21_V_per_m2": -6.08, "asymmetry": 0.49, "isotope": "87Sr", "quadrupole_coupling_size_MHz": 44.8, "highest_NQR_line_MHz": 7.32}, "Y": {"Vzz_1e21_V_per_m2": -3.83, "asymmetry": 0.0}, "Al": {"Vzz_1e21_V_per_m2": 0.015, "asymmetry": 0.0, "Vzz_axis": "along c", "isotope": "27Al", "quadrupole_coupling_size_MHz": 0.053, "highest_NQR_line_MHz": 0.016}, "B": {"Vzz_1e21_V_per_m2": 2.67, "asymmetry": 0.19, "isotope": "11B", "quadrupole_coupling_size_MHz": 2.63, "highest_NQR_line_MHz": 1.32}, "O1": {"Vzz_1e21_V_per_m2": -6.07, "asymmetry": 0.47, "isotope": "17O", "quadrupole_coupling_size_MHz": 3.76, "highest_NQR_line_MHz": 1.08}, "O2": {"Vzz_1e21_V_per_m2": -5.79, "asymmetry": 0.78, "isotope": "17O", "quadrupole_coupling_size_MHz": 3.58, "highest_NQR_line_MHz": 0.982}, "O3": {"Vzz_1e21_V_per_m2": 6.32, "asymmetry": 0.98, "isotope": "17O", "quadrupole_coupling_size_MHz": 3.91, "highest_NQR_line_MHz": 1.04}}}, "structure": {"cell": {"a": 12.164, "c": 9.089}, "sites": [["Sr", "18f", 0.042, 0.4725, 0.3045], ["Y", "3a", 0, 0, 0], ["Al", "3b", 0, 0, 0.5], ["B", "18f", 0.0573, 0.1901, 0.244], ["O", "18f", 0.0088, 0.2633, 0.195], ["O", "18f", 0.0312, 0.8701, 0.151], ["O", "18f", 0.0413, 0.1494, 0.3884]], "relaxed_in": "r²SCAN", "starting_structure": "a calculated one from the Materials Cloud three-dimensional crystals database, as copied in the data set Massive Atomic Diversity"}, "ground_state": {"method": "r²SCAN", "program": "dft", "energy_above_hull_meV_per_atom": 0, "magnetic_order": "none"}, "notes_on_the_results": {"notes": ["By Löwdin's projections, Al's p orbital along the axis of Vzz holds 0.40 electrons, and the two across it 0.44 each on average. These counts move charge from anions to cations, so they compare only between sites with like neighbours, and to about 0.03 electron. In our tests an imbalance of under 0.2 electron followed the gradient poorly.", "Where the asymmetry is near 1, Vzz's sign and axis say little."]}, "run_times": {"this_property": ["r²SCAN single point with electric field gradients (32 atoms, 100 k-points): 7 s on 16 vCPUs (AMD EPYC).", "r²SCAN single point (32 atoms, 100 k-points): 11 s on 16 vCPUs (AMD EPYC).", "Together these used 4.8 vCPU-minutes."]}}